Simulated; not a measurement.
{"property": "binding energies and charge levels of a defect pair", "host": "wurtzite AlN", "formula": "AlN", "space_group": "P6_3mc", "defect": "Ge on a site of Al next to Hf on a site of Al", "symbol": "Ge_Al–Hf_Al", "method": "The defects' values and the gaps are calculated by DFT, and not measured. The main ones are the hybrid HSE06's, with PBE0's and r²SCAN's beside them where those were obtained. The program is the DFT code, a plane-wave PAW code, at 420 eV, with one mean-value k-point in each supercell. In every functional the cell is held at r²SCAN's lattice, and the host's sites and the distances between them are r²SCAN's. At each charge r²SCAN relaxed many starts in the small cell (sites, bonds made or broken, spins and random moves), and the best of those in the main cell. HSE06 then relaxed the best few at the charges that might be stable, with further starts where a carrier might settle on one atom. PBE0, whose gap is wider, relaxed HSE06's lowest states again. Charged cells have Kumagai and Oba's correction (Phys. Rev. B 89, 195205), by our own code, with the static permittivity. Band edges are the perfect crystal's in the same functional, a hybrid's from a coarse mesh plus r²SCAN's change to a fine one, and they aren't shifted to the measured gap. As a check of the size, r²SCAN's lowest structures were relaxed again in the large cell. There is no spin–orbit coupling, dispersion term or vibrational energy. Each run's spin is collinear and fixed. Open shells with no net spin were tried only on dangling bonds in a covalent crystal, or where some moments had turned over by themselves. Holes on separate anions were mostly tried only with parallel spins, so their net spin is undecided.", "known_error": "Against 60 measured levels of pairs, most of them in Si and none a deep one in an oxide, this method's HSE06 missed by 0.09 eV on average and by at most 0.42, so close levels or spins may be in the wrong order, and 14 of the 60 came out metastable or at or beyond a band's edge. Against 18 measured binding energies HSE06 missed by 0.21 eV on average and by at most 0.74, nearly always binding too strongly. Other functionals' values weren't checked against measurements. Levels in wide-gap oxides and nitrides are probably less sure, since they move with the share of exact exchange. The large cell moved about 95% of r²SCAN's levels and bindings by 0.09 eV or less, though it tends to move a layered host's further. Searching 61 defects again, with three times the random moves, found a lower state in HSE06 for 5 of them, by 0.2 to 0.5 eV, and at 7 of 183 stable charges.", "definitions": "The two parts are nearest neighbours of their kinds of site, and an interstitial lies beside its partner or on an atom beside it. A binding energy is the separate parts' energy less the pair's, so it's positive where they attract. At a fixed charge the parts share it in the cheapest way that their counted states allow, which may leave a hole (h⁺) or an electron (e⁻) to the crystal. At a given Fermi level each has its own stable charge, and electrons come and go at that level. A neutral defect is the lowest of its neutral state and its charged ones with their carriers given to the crystal, at the band's edge or self-trapped. Each charge has the lowest sites, shape and spin that were found for it, so a level may join states on unlike sites. Levels are thermodynamic. Stable charges, structures and unlabelled values are HSE06's. A level at or just beyond an edge is of a localised state, and may lie inside the real gap, above all where HSE06's is too narrow. Another functional's values are for the same charges, from its own valence band, and may lie outside its own gap. They're left out where no such state was obtained in it, or its lowest isn't counted. A state isn't counted if a carrier has over 30% of its weight spread on the far half of the atoms, so shallow, hydrogen-like levels are missing, and such a donor or acceptor shows as charged across the gap. Nor is one in which the host breaks down at an extreme charge, by joining its anions with more holes than the parts bring or by further atoms leaving their sites, though most that have a milder charge's shape do count, as do most pairs with v_O at +2. Such states weren't searched in full. A state's energy is its cell's less the perfect cell's, with its electrons exchanged at the valence band's top and no reservoir for its atoms. Its nearest atoms are in Å from its middle. An atom's moment is the spin in its share of the cell, which can be a neighbour's dangling bond's. A small v is a vacancy.", "notes_with_values_in_HSE06_unless_they_name_another_method": ["Some of these results are doubtful; see the notes after them."], "band_gap_eV": {"HSE06": 5.6, "PBE0": 6.32, "r2SCAN": 4.88}, "binding_energies": {"at_fixed_charge": [{"reaction": "Ge_Al(+1) + Hf_Al(+1) → Ge_Al–Hf_Al(+2)", "binding_eV": {"HSE06": -0.56, "PBE0": -0.56, "r2SCAN": -0.56, "r2SCAN_in_the_large_cell": -0.54}}, {"reaction": "Ge_Al(-1) + Hf_Al(+1) → Ge_Al–Hf_Al(0)", "binding_eV": {"HSE06": 1.15, "PBE0": 1.16, "r2SCAN": 1.12, "r2SCAN_in_the_large_cell": 1.12}}, {"reaction": "Ge_Al(-1) + Hf_Al(0) → Ge_Al–Hf_Al(-1)", "binding_eV": {"HSE06": 1.37, "PBE0": 1.37, "r2SCAN": 1.32, "r2SCAN_in_the_large_cell": 1.33}}, {"reaction": "Ge_Al(-1) + Hf_Al(-1) → Ge_Al–Hf_Al(-2)", "binding_eV": {"HSE06": 1.46, "PBE0": 1.46, "r2SCAN": 1.39, "r2SCAN_in_the_large_cell": 1.42}}], "by_fermi_level_in_HSE06": [{"fermi_level": "the valence band's top", "reaction": "Ge_Al(+1) + Hf_Al(+1) → Ge_Al–Hf_Al(+2)", "binding_eV": {"HSE06": -0.56}}, {"fermi_level": "mid-gap", "reaction": "Ge_Al(+1) + Hf_Al(+1) → Ge_Al–Hf_Al(+2)", "binding_eV": {"HSE06": -0.56}}, {"fermi_level": "the conduction band's bottom", "reaction": "Ge_Al(-1) + Hf_Al(-1) → Ge_Al–Hf_Al(-2)", "binding_eV": {"HSE06": 1.46}}], "between_neutral_defects_in_HSE06": {"binding_eV": {"HSE06": 1.79}, "with_their_carriers_in_the_crystal": []}, "further_apart_in_r2SCAN": {"charge": 2, "about": "Some pairings beyond nearest neighbours, on the nearest pair's kinds of site, each relaxed once at its spin, with no search. A negative energy means that it's bound more strongly.", "pairings": [{"sites_apart_Å": 4.37, "energy_above_the_nearest_pair_eV": {"r2SCAN": -0.21}}, {"sites_apart_Å": 4.37, "energy_above_the_nearest_pair_eV": {"r2SCAN": -0.17}}, {"sites_apart_Å": 4.37, "energy_above_the_nearest_pair_eV": {"r2SCAN": -0.16}}]}}, "stable_charges_in_HSE06": [2, 0, -1, -2], "charge_transition_levels": [{"transition": "(+2/0)", "above_valence_band_eV": {"HSE06": 3.91, "PBE0": 4.29, "r2SCAN": 3.32, "r2SCAN_in_the_large_cell": 3.32}, "below_conduction_band_in_HSE06_eV": 1.69}, {"transition": "(0/-1)", "above_valence_band_eV": {"HSE06": 4.73, "PBE0": 5.11, "r2SCAN": 4.13, "r2SCAN_in_the_large_cell": 4.13}, "below_conduction_band_in_HSE06_eV": 0.87}, {"transition": "(-1/-2)", "above_valence_band_eV": {"HSE06": 5.35, "PBE0": 5.74, "r2SCAN": 4.8, "r2SCAN_in_the_large_cell": 4.78}, "below_conduction_band_in_HSE06_eV": 0.24}], "levels_of_metastable_charges_between": [{"transition": "(+2/+1)", "above_valence_band_eV": {"HSE06": 4.16, "r2SCAN": 3.52}, "below_conduction_band_in_HSE06_eV": 1.44}, {"transition": "(+1/0)", "above_valence_band_eV": {"HSE06": 3.66, "r2SCAN": 3.11}, "below_conduction_band_in_HSE06_eV": 1.94}], "parts_alone": {"Ge_Al": {"stable_charges_in_HSE06": [1, -1], "charge_transition_levels": [{"transition": "(+1/-1)", "above_valence_band_eV": {"HSE06": 4.77, "PBE0": 5.15, "r2SCAN": 4.16, "r2SCAN_in_the_large_cell": 4.16}, "below_conduction_band_in_HSE06_eV": 0.83}], "levels_of_metastable_charges_between": [{"transition": "(+1/0)", "above_valence_band_eV": {"HSE06": 5.24, "PBE0": 5.63, "r2SCAN": 4.56, "r2SCAN_in_the_large_cell": 4.56}, "below_conduction_band_in_HSE06_eV": 0.36}, {"transition": "(0/-1)", "above_valence_band_eV": {"HSE06": 4.3, "PBE0": 4.67, "r2SCAN": 3.76, "r2SCAN_in_the_large_cell": 3.75}, "below_conduction_band_in_HSE06_eV": 1.3}]}, "Hf_Al": {"stable_charges_in_HSE06": [1, 0, -1], "charge_transition_levels": [{"transition": "(+1/0)", "above_valence_band_eV": {"HSE06": 4.94, "PBE0": 5.32, "r2SCAN": 4.33, "r2SCAN_in_the_large_cell": 4.34}, "below_conduction_band_in_HSE06_eV": 0.66}, {"transition": "(0/-1)", "above_valence_band_eV": {"HSE06": 5.45, "PBE0": 5.83, "r2SCAN": 4.87, "r2SCAN_in_the_large_cell": 4.87}, "below_conduction_band_in_HSE06_eV": 0.15}]}}, "states": [{"method": "HSE06", "charge": 2, "stable_for_fermi_levels_eV": [0.0, 3.91], "net_spin_μB": 0, "structure": "One Ge lies on a 4-fold site of Al, with 4 N at 1.85 to 1.87 Å. One Hf lies on a 4-fold site of Al, with 5 N at 2.01 to 2.90 Å. Those two atoms are 3.20 Å apart.", "energy_eV": {"HSE06": -18943.168}, "of_which_Kumagai_Oba_correction_eV": 1.341, "nearest_atoms": ["Ge 0.80 -1.39 0.05", "Hf -0.80 1.39 -0.05", "N 2.32 -2.24 -0.55", "N -0.77 -2.20 -0.55", "N 0.89 0.36 -0.60", "N 0.77 -1.33 1.92", "N -0.80 3.32 -0.60", "N -2.47 0.41 -0.59", "N -0.79 1.37 1.99"], "next_state_found": {"method": "HSE06", "higher_by_eV": {"HSE06": 0.07}, "net_spin_μB": 0, "structure": "One Hf lies on a 4-fold site of Al, with 4 N at 2.01 to 2.05 Å. One Ge lies on a 4-fold site of Al, with 4 N at 1.85 to 1.88 Å. Those two atoms are 3.12 Å apart."}}, {"method": "HSE06", "charge": 1, "stable_for_fermi_levels_eV": null, "net_spin_μB": 1, "structure": "One Ge lies on a 4-fold site of Al, with 4 N at 1.91 to 1.95 Å. One Hf lies on a 4-fold site of Al, with 4 N at 2.03 to 2.08 Å. Those two atoms are 2.89 Å apart. Its largest moments, in μB, are 0.23 on Ge, 0.19 on Hf, 0.12 on N and 0.10 on N.", "energy_eV": {"HSE06": -18939.007}, "of_which_Kumagai_Oba_correction_eV": 0.47}, {"method": "HSE06", "charge": 0, "stable_for_fermi_levels_eV": [3.91, 4.73], "net_spin_μB": 0, "structure": "One Ge lies on a 4-fold site of Al, with 3 N at 1.95 to 1.96 Å. One Hf lies on a 4-fold site of Al, with 4 N at 1.99 to 2.11 Å. Those two atoms are 2.79 Å apart. Of the host's other atoms, these have drawn together: Al–N from 3.08 to 2.00 Å.", "energy_eV": {"HSE06": -18935.346}, "of_which_Kumagai_Oba_correction_eV": 0, "nearest_atoms": ["Ge 0.65 0.38 -1.17", "Hf -0.65 -0.38 1.17", "N 2.30 -0.44 -1.84", "N 0.77 2.21 -1.84", "N -0.91 -0.52 -1.96", "N 1.03 0.60 1.60", "N -2.41 0.53 0.63", "N -0.74 -2.36 0.63", "N -0.82 -0.47 3.27"], "next_state_found": {"method": "HSE06", "higher_by_eV": {"HSE06": 0.2}, "net_spin_μB": 0, "structure": "One Ge lies on a 4-fold site of Al, with 4 N at 1.97 to 2.47 Å. One Hf lies on a 4-fold site of Al, with 4 N at 1.95 to 2.12 Å. Those two atoms are 2.76 Å apart."}}, {"method": "HSE06", "charge": -1, "stable_for_fermi_levels_eV": [4.73, 5.35], "net_spin_μB": 1, "structure": "One Ge lies on a 4-fold site of Al, with 3 N at 1.99 to 2.00 Å and 1 Hf at 2.59 Å. One Hf lies 0.32 Å from a 4-fold site of Al, with 4 N at 2.01 to 2.24 Å and 1 Ge at 2.59 Å. Those two atoms are 2.59 Å apart. Of the host's other atoms, these have drawn together: Al–N from 3.08 to 1.97 Å. Its largest moments, in μB, are 0.36 on Hf and 0.17 on Ge.", "energy_eV": {"HSE06": -18930.621}, "of_which_Kumagai_Oba_correction_eV": -0.088, "nearest_atoms": ["Ge 0.62 0.36 -1.08", "Hf -0.62 -0.36 1.08", "N -0.95 -0.55 -1.89", "N 2.30 -0.44 -1.81", "N 0.77 2.22 -1.80", "N 1.04 0.60 1.67", "N -2.49 0.52 0.69", "N -0.80 -2.42 0.69", "N -0.83 -0.48 3.30"], "next_state_found": {"method": "HSE06", "higher_by_eV": {"HSE06": 0.66}, "net_spin_μB": 1, "structure": "One Ge lies 0.32 Å from a 4-fold site of Al, with 3 N at 1.98 to 2.42 Å. One Hf lies on a 4-fold site of Al, with 4 N at 2.01 to 2.17 Å. Those two atoms are 2.82 Å apart. Of the host's other atoms, these have drawn together: Al–N from 3.08 to 1.94 Å. Its largest moments, in μB, are 0.34 on Ge and 0.12 on Hf."}}, {"method": "HSE06", "charge": -2, "stable_for_fermi_levels_eV": [5.35, 5.6], "net_spin_μB": 0, "structure": "One Ge lies on a 4-fold site of Al, with 3 N at 2.00 to 2.11 Å and 1 Hf at 2.48 Å. One Hf lies 0.36 Å from a 4-fold site of Al, with 4 N at 2.01 to 2.29 Å and 1 Ge at 2.48 Å. Those two atoms are 2.48 Å apart. Of the host's other atoms, these have drawn together: Al–N from 3.08 to 1.95 Å.", "energy_eV": {"HSE06": -18925.266}, "of_which_Kumagai_Oba_correction_eV": 0.222, "nearest_atoms": ["Ge 0.59 0.34 -1.04", "Hf -0.59 -0.34 1.04", "N -0.97 -0.56 -1.92", "N 1.06 0.62 1.68", "N 2.36 -0.41 -1.84", "N 0.82 2.28 -1.84", "N -2.50 0.54 0.71", "N -0.80 -2.44 0.71", "N -0.81 -0.46 3.32"], "next_state_found": {"method": "HSE06", "higher_by_eV": {"HSE06": 0.31}, "net_spin_μB": 0, "structure": "One Ge lies 0.61 Å from a 4-fold site of Al, with 3 N at 2.02 to 2.53 Å and 2 Al at 2.56 to 2.59 Å. One Hf lies 0.48 Å from a 4-fold site of Al, with 5 N at 2.03 to 2.68 Å. Those two atoms are 2.76 Å apart. Of the host's other atoms, these have drawn together: Al–N from 3.08 to 1.93 Å."}}, {"method": "HSE06", "charge": -3, "stable_for_fermi_levels_eV": null, "net_spin_μB": 1, "structure": "One Ge lies 0.60 Å from a 4-fold site of Al, with 3 N at 2.08 to 2.53 Å, 2 Al at 2.57 to 2.59 Å and 1 Hf at 2.63 Å. One Hf lies 0.57 Å from a 4-fold site of Al, with 5 N at 2.01 to 2.66 Å and 1 Ge at 2.63 Å. Those two atoms are 2.63 Å apart. Of the host's other atoms, these have drawn together: Al–N from 3.08 to 1.91 Å. Its largest moments, in μB, are 0.39 on Hf and 0.12 on Ge.", "energy_eV": {"HSE06": -18919.287}, "of_which_Kumagai_Oba_correction_eV": 0.931}, {"method": "HSE06", "charge": -4, "stable_for_fermi_levels_eV": null, "net_spin_μB": 0, "structure": "One Hf lies on a 4-fold site of Al, with 4 N at 1.97 to 2.18 Å and 1 Ge at 2.62 Å. One Ge lies 0.64 Å from a 4-fold site of Al, with 4 N at 2.25 to 2.91 Å, 4 Al at 2.49 to 2.90 Å and 1 Hf at 2.62 Å. Those two atoms are 2.62 Å apart. Of the host's other atoms, these have drawn together: Al–N from 3.08 to 1.98 Å.", "energy_eV": {"HSE06": -18912.829}, "of_which_Kumagai_Oba_correction_eV": 1.901}], "search": {"charges_tried": [-4, -3, -2, -1, 0, 1, 2, 3, 4], "r2SCAN_relaxations_in_the_small_cell": 423, "r2SCAN_relaxations_in_the_main_cell": 50, "HSE06_relaxations": 25}, "host_crystal": {"lattice": "relaxed in r²SCAN", "primitive_cell_Å": ["3.1066 0.0000 0.0000", "-1.5533 2.6904 0.0000", "0.0000 0.0000 4.9785"], "atoms_Å": ["Al 0.0000 1.7936 0.0010", "Al 1.5533 0.8968 2.4902", "N 0.0000 1.7936 1.9008", "N 1.5533 0.8968 4.3900"], "static_permittivity_in_r2SCAN_xx_yy_zz": [7.7, 7.7, 9.1], "supercells": {"small": {"atoms": 72, "nearest_image_Å": 9.6}, "main": {"atoms": 160, "nearest_image_Å": 12.4, "matrix": [[-4, 0, 0], [1, -2, 2], [2, 5, 0]], "k_point": [0.188, 0.145, 0.25]}, "large": {"atoms": 320, "nearest_image_Å": 15.9}}}, "notes_on_the_results": {"notes_with_values_in_HSE06_unless_they_name_another_method": ["Hf_Al(-1) has another spin within 0.1 eV, so its spin is undecided."]}, "run_times": ["search of many r²SCAN relaxations, four at a time, in the small cell, 13 runs (72 atoms): 279 to 877 s each on 16 vCPUs (AMD EPYC).", "r²SCAN relaxation, in the main cell, 54 runs: 26 to 204 s each on 8 vCPUs (AMD EPYC, Intel Xeon).", "HSE06 band edges, in the primitive cell (4 atoms): 8 s on 32 vCPUs (AMD EPYC).", "r²SCAN band edges, in the primitive cell, 2 runs (4 atoms): 6 to 10 s each on 32 vCPUs (AMD EPYC).", "HSE06 relaxation, in the main cell, 26 runs: 5 to 12 s each on one H100.", "r²SCAN relaxation, in the large cell: 29 s on 32 vCPUs (AMD EPYC).", "r²SCAN relaxation, in the large cell, 4 runs: 4 to 7 s each on one H100.", "PBE0 relaxation, in the main cell, 5 runs: 4 to 6 s each on one H100.", "PBE0 band edges, in the primitive cell (4 atoms): 9 s on 32 vCPUs (AMD EPYC)."]}